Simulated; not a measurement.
{"formula": "KCeSe4", "space_group": "P4/nbm", "property": "a calculation that gave no result", "of": {"calculation": "an absorption spectrum", "settings": {"gap": "HSE06", "wavelength": 589, "thickness": 500}}, "method": {"name": "an absorption spectrum, for the crystal as relaxed in r²SCAN+rVV10", "program": "dft"}, "notes": ["The remaining notes are on the crystal's structure and ground state.", "r²SCAN leaves the 4f electron of trivalent Ce at the Fermi level, which can make an insulator a metal. A partly filled 4f shell has several states in r²SCAN, and a calculation can end in one that is up to 0.1 eV per atom above the lowest.", "Beside the open 4f shell of trivalent Ce, Eu or Yb, the gap in r²SCAN+rVV10 usually opens at the 4f levels, and was 4 to 8 times too narrow in our tests on five oxides.", "r²SCAN+rVV10 can choose the wrong magnetic order, or give one to a crystal that really has none."], "caution": "The crystal's structure or ground state is in some doubt; see the notes after the results.", "structure": {"origin_choice": 2, "cell": {"a": 6.372, "c": 8.245}, "sites": [["K", "2a", 0.25, 0.25, 0], ["Ce", "2b", 0.25, 0.25, 0.5], ["Se", "8m", 0.1169, 0.8831, 0.2827]], "relaxed_in": "r²SCAN+rVV10", "starting_structure": "a calculated one from the Materials Project"}, "ground_state": {"method": "r²SCAN+rVV10", "program": "dft", "energy_above_hull_meV_per_atom": 21, "magnetic_order": "antiferromagnetic", "kind_of_order_is_decided_in_this_method": false}, "notes_on_the_results": {"notes": ["The electrons settled in another state when the spectrum was calculated.", "The remaining notes are on the crystal's structure and ground state.", "The magnetic order is undecided, since the lowest states are too close to rank with confidence.", "The gap depends on the order: in r²SCAN+rVV10 and on the same k-points, another state, with a net moment of 1.0 μB per formula unit, has a gap that is 0.16 eV narrower."]}, "run_times": {"this_calculation": ["r²SCAN+rVV10 single point with independent-particle optics (24 atoms, 4×4×4 k-mesh, 167 empty bands, spin-polarised): 38 min on 32 vCPUs (AMD EPYC)."]}}